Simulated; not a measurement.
{"formula": "Mg6PtAu", "space_group": "R-3m", "property": "Bader charges", "method": {"name": "r²SCAN, with Bader's analysis of the density", "program": "our DFT code", "known_error": "In our tests on over 100 crystals, our DFT code's and VASP's mean charges of an element differed by 0.01 e in the median, and by about 0.3 e at most, in perchlorates, where our DFT code's match a calculation with all the electrons."}, "notes": ["Sites are numbered by element in the order of the structure's list, and are given only where an element's atoms differ by 0.05 e or more.", "A Bader charge is not an oxidation state: in a salt it's usually smaller, and in an alloy it also counts how the atoms share the space.", "Our own script averages the atoms' charges, and gives any maximum of the density on a bond between two like atoms of a non-metal or metalloid to those atoms.", "Electrons between the atoms, as in an electride, count as an atom's unless the density has a maximum there.", "The values leave out spin–orbit coupling."], "values": {"mean_charges_e": {"Mg": 1.47, "Pt": -4.78, "Au": -4.05}, "charges_of_unlike_sites_e": {"Mg1": 1.52, "Mg2": 1.37, "Mg3": 1.53}, "mean_basin_volumes_Å3": {"Mg": 6.8, "Pt": 52.9, "Au": 49.7}}, "structure": {"cell": {"a": 4.664, "c": 22.872}, "sites": [["Mg", "6c", 0, 0, 0.1234], ["Mg", "6c", 0, 0, 0.2516], ["Mg", "6c", 0, 0, 0.3735], ["Pt", "3a", 0, 0, 0], ["Au", "3b", 0, 0, 0.5]], "relaxed_in": "r²SCAN", "starting_structure": "a calculated one from the Alexandria database"}, "ground_state": {"method": "r²SCAN", "program": "our DFT code", "energy_above_hull_meV_per_atom": 87, "magnetic_order": "none"}, "run_times": {"this_property": ["Our DFT code, r²SCAN single point with Bader charges (8 atoms, 784 k-points): 25 s on 4 vCPUs (Intel Xeon)."]}}